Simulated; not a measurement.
{"formula": "HgCd2S3", "space_group": "Cc", "property": "point defect", "of": {"defect": "S on Hg's site"}, "method": {"name": "DD-RSH-CAM supercell at one k-point, with the atoms held where r²SCAN+rVV10 left them after a search in PBEsol, and corrected for its size", "program": "VASP 6.6.1, with our DFT code for the band gap and the permittivities, and pydefect 0.10.1 for the correction", "known_error": "This sort of defect wasn't checked systematically, but donors' levels deeper than 0.1 eV were 0.4 eV from measured ones on average, and anion vacancies' 0.2 eV."}, "notes": ["Charges from +4 to 0 were calculated, in a supercell of 48 atoms whose images lie 11.0 Å apart. There, at one mean-value k-point, away from Γ, VASP relaxed 14 defect structures with PBEsol, and then, with r²SCAN+rVV10, the best at each charge that the defect held. A relaxation stops, often at its first step in the second functional, once it is predicted to gain under 4 meV more in the first or 8 meV in the second, and that gain is counted. One that runs out of steps may have up to 50 meV left. The size correction (after Kumagai and Oba) uses a static permittivity of 11.8 to 12.6 by axis.", "VASP then ran DD-RSH-CAM on three of the defect's structures and on the perfect cell, with the atoms held. Those are the states that were stable in r²SCAN or might become so, and the hybrid hasn't tested any other charge. The valence-band top is the perfect cell's highest level, moved by r²SCAN's step from its k-point to the true top, and the gap of 1.9 eV is DD-RSH-CAM's by our DFT code. These values leave out spin–orbit coupling, which hardly changes the ground state's gap. DD-RSH-CAM's share of exact exchange falls from 100% at short range to 15% at long range, which is the inverse of the crystal's electronic permittivity, and is half way between at 0.4 Å.", "The remaining notes are on the crystal's structure and ground state.", "Without spin–orbit coupling, a narrow gap in r²SCAN+rVV10 of a compound of Sb, Te, Hg or Tl can be too wide as well as too narrow."], "caution": "Some of these results are doubtful; see the notes after them.", "values": {"host_band_gap_eV": 1.93, "stable_charges": [2, 1, 0], "further_charges_may_be_stable": true, "transition_levels": [{"charges": "+2/+1", "above_valence_band_eV": 0.34, "below_conduction_band_eV": 1.59}, {"charges": "+1/0", "above_valence_band_eV": 1.08, "below_conduction_band_eV": 0.85}]}, "structure": {"cell": {"a": 7.182, "b": 12.436, "c": 7.188, "beta": 109.53}, "sites": [["Hg", "4a", 0, 0.0841, 0], ["Cd", "4a", 0.0001, 0.25, 0.5002], ["Cd", "4a", 0.4985, 0.0829, 0.5002], ["S", "4a", 0.3729, 0.4159, 0.123], ["S", "4a", 0.3739, 0.2483, 0.6266], ["S", "4a", 0.3774, 0.0837, 0.1266]], "relaxed_in": "r²SCAN+rVV10", "starting_structure": "a calculated one from the Alexandria database"}, "ground_state": {"method": "r²SCAN+rVV10", "program": "our DFT code", "energy_above_hull_meV_per_atom": 18, "magnetic_order": "none"}, "notes_on_the_results": {"notes": ["As the Fermi level rises through the gap, the defect's charge goes from +2 to +1, then 0. (+2/+1) lies 0.34 eV above the valence-band top and 1.59 eV below the conduction-band bottom. (+1/0) lies 1.08 eV above the valence-band top and 0.85 eV below the conduction-band bottom. No negative state was found to be stable in the gap.", "Counting from the valence-band top, the study from r²SCAN+rVV10's energies, in HSE06's gap of 1.5 eV, has (+2/+1) at 0.17 eV; (+1/0) at 0.77 eV. That puts (+2/+1) 1.35 eV and (+1/0) 0.75 eV below HSE06's conduction-band bottom.", "At a charge of +2, it has 4 S at 1.99 to 2.73 Å, where Hg had 4 S at 2.56 Å, and lies 0.3 Å off the site. At a charge of +1, with one unpaired electron and 62% of the atoms' spin on two S, it has 2 S at 2.03 to 2.09 Å, where Hg had 4 S at 2.56 Å (of which 2 S are now 2.95 Å away), and lies 0.6 Å off the site. At a charge of 0, it has 3 S at 2.16 to 2.73 Å, where Hg had 4 S at 2.56 Å (of which 1 S is now 3.32 Å away), and lies 0.8 Å off the site.", "At a charge of +2, DD-RSH-CAM leaves a force of 0.8 eV/Å, net of any in the perfect cell, on an atom, so that state might gain up to some tenths of an eV by relaxing.", "No run was made at a negative charge, since the search stops where PBEsol shows no level of the defect's own for more electrons, so such a state isn't ruled out.", "Places off the site weren't searched at a charge of +4, and so small an ion may lie lower at one. Only the nearest neighbours are listed, so longer bonds may be left out."]}, "run_times": {"this_property": ["Our DFT code, r²SCAN DFPT permittivity and Born charges with their ground state (12 atoms, 84 k-points, 288-point k-mesh for the density and further k-points of its own for the field's response): 4.7 min on 16 vCPUs (AMD EPYC).", "Our DFT code, RPA@r²SCAN dielectric matrix at one q-point with its ground state (12 atoms, 3 k-points, 1,262 empty bands, 150 eV screening cutoff): 42 s on 16 vCPUs (AMD EPYC).", "Our DFT code, DD-RSH-CAM single point (12 atoms, 63 k-points): 5.0 min on 16 vCPUs (AMD EPYC).", "Our DFT code, r²SCAN single point, 2 runs (12 atoms): 10 s (32 k-points) and 32 s (135 k-points) on 4 vCPUs (AMD EPYC).", "Our DFT code, r²SCAN single point with band energies (12 atoms, 84 k-points, bands at 150 k-points): 22 s on 16 vCPUs (AMD EPYC).", "Our DFT code, r²SCAN single point with band energies, 2 runs (12 atoms): 18 s (4×4×4 k-mesh, bands at 4 k-points) and 33 s (84 k-points, bands at 5 k-points) on 4 vCPUs (AMD EPYC).", "Our DFT code, HSE06 single point (12 atoms, 63 k-points): 2.4 min on 16 vCPUs (AMD EPYC).", "Our DFT code, r²SCAN DFPT Γ-point phonons, permittivity and Born charges with their ground state (12 atoms, 84 k-points, 288-point k-mesh for the density and further k-points of its own for the field's response): 5.0 min on 16 vCPUs (AMD EPYC).", "pydefect, finite-size charge corrections, 14 runs: 2 to 3 s each on 4 vCPUs, summing to 35 s.", "Its runs, timed or not, include those on the perfect crystal, and the semilocal search for the defect's structures."]}}